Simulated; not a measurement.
{"formula": "CaAs2S4", "space_group": "P1", "property": "large polarons", "method": {"name": "r²SCAN+rVV10, by Fröhlich's model and Feynman's solution of it, from the band masses, the Born charges and the vibrations at Γ, with the response to a field in r²SCAN", "program": "dft", "known_error": "In our tests on six simple semiconductors and halides, the electrons' coupling lay within 20% of the value that follows from measurements in five (listed by Devreese, arXiv:cond-mat/0004497) and was half of it in CuCl (whose measured phonon we took from memory), and holes, edges of d or f bands and compounds of Pb, Bi or Po weren't tested."}, "notes": ["Spin–orbit coupling is left out. Where an edge is made of the levels of As, other than s levels, it can change that carrier's mass severalfold, and the other values change with the mass.", "Masses are in electron masses, at the polar phonons' energy from each band edge, and α is the Fröhlich coupling. The model leaves out short-range forces, which can trap a carrier whatever its α.", "Here k is in the reciprocal vectors of the cell that is given.", "The remaining notes are on the crystal's structure and ground state.", "The gap in r²SCAN+rVV10 is typically 20 to 30% too narrow, by our tests."], "caution": "Some of these results are doubtful; see the notes after them.", "values": {"electron_frohlich_coupling": 1.37, "electron_polaron_binding_meV": 36, "electron_polaron_mass_m_e": 0.44, "hole_frohlich_coupling": null, "hole_polaron_binding_meV": null, "hole_polaron_mass_m_e": null, "mean_longitudinal_polar_phonon_meV": 26}, "structure": {"cell": {"a": 5.497, "b": 5.642, "c": 5.742, "alpha": 103.72, "beta": 107.04, "gamma": 91.25}, "sites": [["Ca", "1a", 0, 0, 0], ["As", "1a", 0.2275, 0.7159, 0.5678], ["As", "1a", 0.5769, 0.5596, 0.1315], ["S", "1a", 0.1615, 0.0894, 0.5517], ["S", "1a", 0.5259, 0.9359, 0.0791], ["S", "1a", 0.638, 0.6235, 0.5507], ["S", "1a", 0.9973, 0.5243, 0.1238]], "relaxed_in": "r²SCAN+rVV10", "starting_structure": "a calculated one from the Alexandria database"}, "ground_state": {"method": "r²SCAN+rVV10", "program": "dft", "energy_above_hull_meV_per_atom": 77, "magnetic_order": "none"}, "notes_on_the_results": {"notes": ["ε∞ is 7.25 and ε₀ is 20.2, and 1/ε∞ − 1/ε₀, as a mean over directions, is 0.0813. The longitudinal polar modes that screen most lie between 11 and 47 meV. One mean stands for them only roughly.", "Electrons, at a point near k = (0.42, 0.45, −0.2): the conductivity mass is 0.31, and α uses ⟨√m⟩² = 0.45. Summed over the polar modes, α is 1.37, and with a mean phonon of 25 meV the length √(ħ/2mω) is 18.3 Å. The polaron is bound by 35.5 meV, and its mass is 0.44. With the band's anisotropy, the coupling is taken to add to the polaron's mass as α = 1.82 would in a round band. By direction and band, the masses run from about 0.13 to 1.5 or more, so one mass stands for them only roughly.", "Holes, at a point near k = (0.41, 0.5, −0.41): the conductivity mass is 1.1, and α uses ⟨√m⟩² = 1.3. Summed over the polar modes, α is 2.18, and with a mean phonon of 26 meV the length √(ħ/2mω) is 10.5 Å. The polaron is bound by 58.3 meV, and its mass is 1.9. With the band's anisotropy, the coupling is taken to add to the polaron's mass as α = 2.72 would in a round band. By direction and band, the masses run from about 0.55 to 3.2 or more, so one mass stands for them only roughly. None of these numbers for the holes counts as a value, since in r²SCAN+rVV10 another valley at a point near k = (−0.29, 0.51, 0.05), or a flat stretch of the band, lies within 0.05 eV of their edge, and the model leaves that out.", "With so narrow a calculated gap, ε∞ and a light band's mass can be far off, and the polarons' values with them."]}, "run_times": {"this_property": ["r²SCAN+rVV10 finite-difference Γ-point phonons with their ground state (7 atoms, 144 k-points): 3.5 min on 16 vCPUs (Intel Xeon).", "r²SCAN DFPT permittivity and Born charges with their ground state (7 atoms, 144 k-points, 336-point k-mesh for the density and further k-points of its own for the field's response): 2.2 min on 16 vCPUs (Intel Xeon).", "r²SCAN+rVV10 single point with band energies, 2 runs (7 atoms, 60 k-points, bands at 393 k-points): 18 to 20 s each on 16 vCPUs (Intel Xeon).", "r²SCAN+rVV10 single point with band energies, 6 runs (7 atoms, 60 k-points): from 13 s (bands at 7 k-points) to 21 s (bands at 30 k-points) on 4 vCPUs (Intel Xeon), summing to 1.7 min.", "Together these used 1.8 vCPU-hours."]}}